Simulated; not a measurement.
{"formula": "Rb4InGe3Br12", "space_group": "Im-3m", "property": "electric field gradients and quadrupole couplings", "method": {"name": "r²SCAN+rVV10", "program": "dft", "known_error": "In our tests on 74 crystals, 83 quadrupole couplings of various elements lay typically 10% from the measured ones, and within 25% four times in five, though small ones can be far off."}, "notes": ["The gradients are for atoms at rest. Vzz is the tensor's principal value of largest size. A coupling is the size of eQVzz/h, for the isotope's tabulated quadrupole moment Q (Stone, IAEA, INDC(NDS)-0833, 2021). A site's number counts its element's sites in the structure's order.", "Spin–orbit coupling is left out, which can move the gradients at and beside In. In our tests it moved some heavy elements' by next to nothing, and Bi's in Bi₂Se₃ by over half."], "caution": "Some of these results are doubtful; see the notes after them.", "structure": {"cell": {"a": 10.976}, "sites": [["Rb", "8c", 0.25, 0.25, 0.25], ["In", "2a", 0, 0, 0], ["Ge", "6b", 0, 0.5, 0.5], ["Br", "12d", 0.25, 0, 0.5], ["Br", "12e", 0.2532, 0, 0]], "relaxed_in": "r²SCAN+rVV10", "starting_structure": "a calculated one from the Alexandria database"}, "values": {"sites": {"Rb": {"Vzz_1e21_V_per_m2": 0.28, "asymmetry": 0.0, "isotope": "87Rb", "quadrupole_coupling_size_MHz": 0.894, "highest_NQR_line_MHz": 0.447}, "In": {"Vzz_1e21_V_per_m2": 0.0}, "Ge": {"Vzz_1e21_V_per_m2": -2.99, "asymmetry": 0.0, "isotope": "73Ge", "quadrupole_coupling_size_MHz": 14.2, "highest_NQR_line_MHz": 2.36}, "Br1": {"Vzz_1e21_V_per_m2": 29.4, "asymmetry": 0.0, "Vzz_axis": "along ⟨100⟩ (towards a neighbouring Ge)", "isotope": "79Br", "quadrupole_coupling_size_MHz": 219, "highest_NQR_line_MHz": 110}, "Br2": {"Vzz_1e21_V_per_m2": 29.7, "asymmetry": 0.0, "Vzz_axis": "along ⟨100⟩ (along its bonds to Ge and In)", "isotope": "79Br", "quadrupole_coupling_size_MHz": 222, "highest_NQR_line_MHz": 111}}}, "ground_state": {"method": "r²SCAN+rVV10", "program": "dft", "energy_above_hull_meV_per_atom": 62, "magnetic_order": "none"}, "notes_on_the_results": {"notes": ["By Löwdin's projections, Br1's p orbital along the axis of Vzz holds 1.58 electrons, and the two across it 1.93 each on average; Br2's p orbital along the axis of Vzz holds 1.58 electrons, and the two across it 1.93 each on average. These counts move charge from anions to cations, so they compare only between sites with like neighbours, and to about 0.03 electron. In our tests such counts followed large changes of a gradient, but not always those of about 10%.", "At Rb and Ge, a coarser mesh of k-points may change the gradient by up to a quarter, or by 0.04 × 10²¹ V/m² where it is small.", "The remaining notes are on the crystal's structure and ground state.", "In our runs, under 1% of the halogen-rich crystals that began from a measured structure were metals without moments. So the real crystal may distort, split its valences or take moments, and have a gap, though HSE06 seldom opened one in such a metal's own structure."]}, "run_times": {"this_property": ["r²SCAN+rVV10 single point with electric field gradients, 2 runs (20 atoms): 15 s (6×6×6 k-mesh) and 24 s (7×7×7 k-mesh) on 16 vCPUs (Intel Xeon).", "r²SCAN+rVV10 single point (20 atoms, 6×6×6 k-mesh): 26 s on 16 vCPUs (Intel Xeon).", "Together these used 17 vCPU-minutes."]}}